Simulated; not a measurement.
{"formula": "BaCu4Sb2", "space_group": "R-3m", "property": "plasma frequency and Fermi velocity", "method": {"name": "r²SCAN", "program": "The DFT code and BoltzTraP2 26.3.1", "known_error": "In our tests on 28 metals, its plasma frequencies missed the measured ones by 13% in the median and were mostly too high, most of all in the magnets Fe and FeSn, at 1.7 and 2.6 times the measured."}, "notes": ["BoltzTraP2 interpolated the bands from 144 irreducible k-points. The sums over the Fermi surface are at 300 K, without spin–orbit coupling. The plasma frequency is Drude's, unscreened. All electrons are taken to have one mean free path λ, which isn't calculated. Correlations that make electrons heavier are left out."], "structure": {"cell": {"a": 4.368, "c": 26.094}, "sites": [["Ba", "3a", 0, 0, 0], ["Cu", "6c", 0, 0, 0.1414], ["Cu", "6c", 0, 0, 0.45], ["Sb", "6c", 0, 0, 0.2424]], "relaxed_in": "r²SCAN", "starting_structure": "a calculated one from the Alexandria database"}, "values": {"plasma_frequency_eV": 3.43, "rms_fermi_velocity_1e5_m_per_s": 5.05, "resistivity_times_mean_free_path_1e-16_ohm_m2": 23.4, "lowest_plasma_frequency_eV": 2.94, "highest_plasma_frequency_eV": 3.65, "resistivity_times_mean_free_path_along_best_axis_1e-16_ohm_m2": 20.5, "resistivity_times_mean_free_path_along_worst_axis_1e-16_ohm_m2": 32.6}, "ground_state": {"method": "r²SCAN", "program": "dft", "energy_above_hull_meV_per_atom": 88, "magnetic_order": "none"}, "notes_on_the_results": {"notes": ["The plasma frequency is 3.65 eV in the ab plane and 2.94 along c, with a root mean square of 3.43. On their own k-mesh, these sums have 0.36 states per eV and atom at the Fermi level.", "The resistivity times λ is 20.5 × 10⁻¹⁶ Ω m² in the ab plane and 32.6 along c, with a harmonic mean of 23.4."]}, "run_times": {"this_property": ["r²SCAN single point with band energies, 2 runs (7 atoms, 392 k-points): 14 s (bands at 66 k-points) and 30 s (bands at 144 k-points) on 4 vCPUs (Intel Xeon).", "r²SCAN single point with band energies (7 atoms, 392 k-points, bands at 320 k-points): 8 s on 16 vCPUs (AMD EPYC).", "BoltzTraP2, band interpolation and Boltzmann transport, 2 runs (7 atoms, 5 bands): 5 s (66 irreducible k-points) and 8 s (144 irreducible k-points) on 4 vCPUs (Intel Xeon).", "Together these used 5.9 vCPU-minutes."]}}